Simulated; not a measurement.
{"formula": "Cd2Ge2AsP3", "space_group": "C2", "property": "relaxed structure and formation energy", "method": {"name": "r²SCAN", "program": "dft", "known_error": "On compounds other than oxides and halides in our tests, it missed measured formation enthalpies by 0.06 eV per atom and volumes by 1.6% on average. Its competing phases and elements may have used any of our builds. Put on one zero, their energies agreed within 0.13 meV per atom in nine of ten, but about one magnetic run in fifty ended in another state."}, "notes": ["A learned potential took the relaxation's first steps, and DFT finished it. No distortion of lower symmetry was looked for, except any that an order of spins or orbitals brings, so the crystal may be unstable against one.", "The hull is built from a list of measured and predicted phases of these elements, in the same method. Most of those were relaxed by a learned potential and then loosely by DFT, which in a few left the potential's cell as it was.", "A label such as P1 counts that element's sites, in the structure's order.", "The formation energy is relative to hcp Cd, diamond Ge, black As (not its usual form) and black P (measured enthalpies usually start from red P or else from white P, which lies higher).", "Our list of phases has no other structure of this formula, so none was compared."], "structure": {"cell": {"a": 12.357, "b": 5.797, "c": 5.834, "beta": 117.71}, "sites": [["Cd", "4c", 0.1293, 0, 0.8706], ["Ge", "4c", 0.1266, 0.4874, 0.3812], ["As", "2a", 0, 0.7151, 0], ["P", "2b", 0, 0.2738, 0.5], ["P", "4c", 0.2495, 0.2395, 0.2846]], "relaxed_in": "r²SCAN", "before_relaxation": {"source": "a calculated one from the Open Quantum Materials Database", "space_group": "C2", "cell": {"a": 12.478, "b": 5.845, "c": 5.882, "beta": 117.5}, "sites": [["Cd", "4c", 0.1286, 0, 0.871], ["Ge", "4c", 0.127, 0.4857, 0.3832], ["As", "2a", 0, 0.7134, 0], ["P", "2b", 0, 0.2705, 0.5], ["P", "4c", 0.2499, 0.2392, 0.2835]]}}, "values": {"formation_energy_eV_per_atom": -0.163, "energy_above_hull_meV_per_atom": 3, "cohesive_energy_eV_per_atom": 3.03, "band_gap_eV": 0.95, "gap_is_direct": true, "least_direct_gap_eV": 0.95, "density_g_per_cm3": 4.83, "volume_Å3_per_atom": 23.12, "magnetic_order": "none", "dimensions_of_bonding": 3, "is_polar": true, "nearest_neighbours_Å": {"Ge–P": 2.34, "Ge–As": 2.43, "Cd–P": 2.56}, "neighbours": {"Cd": "3 P (1 at 2.56, 1 at 2.57 and 1 at 2.58 Å) and 1 As at 2.64 Å [CdP₃As tetrahedron, angles 103 to 118°]", "Ge": "3 P (2 at 2.34 and 1 at 2.35 Å) and 1 As at 2.43 Å [GeP₃As tetrahedron]", "As": "2 Ge at 2.43 Å and 2 Cd at 2.64 Å", "P1": "2 Ge at 2.34 Å and 2 Cd at 2.56 Å", "P2": "2 Ge at 2.34 and 2.35 Å and 2 Cd at 2.57 and 2.58 Å"}, "shortest_distances_of_other_pairs_Å": {"Cd–Ge": 3.92, "Cd–Cd": 3.92, "Ge–Ge": 3.96}, "lowest_mixture_of_other_formulas": [{"formula": "CdGeP2", "space_group": "I-42d", "share_of_atoms": 0.75, "formation_energy_eV_per_atom": -0.171, "structure_is_from": "the Materials Project"}, {"formula": "CdGeAs2", "space_group": "I-42d", "share_of_atoms": 0.25, "formation_energy_eV_per_atom": -0.151, "structure_is_from": "the Materials Project"}], "energy_above_that_mixture_meV_per_atom": 3}, "notes_on_the_results": {"notes": ["Through its 1 As and 3 P, Cd shares corners with 4 Cd (Cd–P/As–Cd 99 to 103°) and 8 Ge. Through its 1 As and 3 P, Ge shares corners with 8 Cd and 4 Ge (Ge–P/As–Ge 114 to 116°).", "No moments survive from a start with parallel spins.", "The band gap is direct, at Γ.", "At its size, the gap in r²SCAN is typically 20 to 40% too narrow, by our tests, and can be under half the real one."]}, "run_times": {"relaxation_and_ground_state": ["The learned potential PET-MAD, first guess at the structure, which DFT may not use (8 atoms): 10 s on 4 vCPUs (Intel Xeon).", "r²SCAN single point, 3 runs (8 atoms): from 11 s (60 k-points, spin-polarised) to 26 s (200 k-points) on 4 vCPUs (Intel Xeon), summing to 61 s.", "r²SCAN relaxation (8 atoms, 120 k-points, 4 steps): 12 s on 4 vCPUs (AMD EPYC 9R45).", "r²SCAN single point with band energies (8 atoms, 128 k-points, bands at 172 k-points): 12 s on 16 vCPUs (AMD EPYC).", "r²SCAN single point with band energies (8 atoms, 128 k-points, bands at 5 k-points): 13 s on 4 vCPUs (AMD EPYC).", "Together these used 9.6 vCPU-minutes."]}}